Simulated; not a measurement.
{"formula": "Ta4V2C3S3", "space_group": "C2/c", "property": "orbital make-up of the electronic states", "method": {"name": "r²SCAN, with Löwdin's projections of the states", "program": "our DFT code", "known_error": "In our tests on 61 crystals, our DFT code and VASP agreed within 0.05 eV on a centre and 1 point on a share nine times in ten, but another choice of orbitals often changes a share by 10 to 60% of itself, and typically moves a centre by 0.1 eV, or by 0.3 for an early metal's d and 0.7 for a metal's p."}, "notes": ["Our DFT code projects the states on free atoms' orbitals, made orthogonal by Löwdin's method, and our own script averages over energy, so counts and shares are approximate.", "A shell's centre is the mean energy of the middle 80% of its filled states, over all its element's atoms, and its marks are the means around their 10% and 90% points. Its count includes its share of the bonds, so a formally empty shell has one too.", "Energies are from the Fermi level, and states are counted down to −17 eV. A shell may have gaps between its marks, so its centre is a mean and needn't be a level. Weight in a distant band can pull a mark far out, and the centre too.", "Densities of states are of both spins, and are converged to about 5%, except beside narrow peaks and in dips. Those at the Fermi level are averaged over about 0.1 eV, so beside a steep edge they take in its tail.", "The rest of the states lies in shells that aren't named, such as most elements' outer s, or in no orbital, as between the atoms. Most metals' empty p shells aren't projected on, so their neighbours' counts and shares take in part of that weight.", "These states are calculated without spin–orbit coupling, which would split Ta 5d.", "The remaining notes are on the crystal's structure and ground state.", "r²SCAN can give a metal moments that are too large, or that the real one lacks, and can choose the wrong order."], "values": {"filled_shells": {"Ta 5d": {"electrons_per_atom": 3.9, "centre_eV": -4.6, "lower_mark_eV": null, "upper_mark_eV": -0.9}, "V 3d": {"electrons_per_atom": 3.9, "centre_eV": -2.76, "lower_mark_eV": -7.0, "upper_mark_eV": -0.4}, "C 2p": {"electrons_per_atom": 3.4, "centre_eV": -5.17, "lower_mark_eV": -7.2, "upper_mark_eV": -3.6}, "S 3p": {"electrons_per_atom": 4.6, "centre_eV": -5.87, "lower_mark_eV": -8.0, "upper_mark_eV": -3.3}}, "states_at_the_fermi_level_per_eV_per_atom": 0.37, "mean_states_per_eV_per_atom_in_ranges_from_the_fermi_level": {"−1.5 to 0 eV": 0.34, "−0.3 to 0 eV": 0.33, "0 to 0.3 eV": 0.43, "0 to 1.5 eV": 0.65}, "shares_at_the_fermi_level_percent": {"V 3d": 43, "Ta 5d": 39, "S 3p": 8, "C 2p": 5, "the rest": 5}, "states_at_the_fermi_level_per_eV_per_atom_of_its_element": {"Ta 5d": 0.44, "V 3d": 0.95, "C 2p": 0.075, "S 3p": 0.11}}, "structure": {"cell": {"a": 9.786, "b": 5.656, "c": 11.772, "beta": 106.09}, "sites": [["Ta", "8f", 0.1147, 0.0881, 0.0957], ["Ta", "8f", 0.221, 0.0825, 0.4043], ["V", "8f", 0.0512, 0.4193, 0.9095], ["C", "4c", 0.25, 0.25, 0], ["C", "8f", 0.0822, 0.2523, 0.5], ["S", "4e", 0, 0.9046, 0.25], ["S", "8f", 0.16, 0.4233, 0.25]], "relaxed_in": "r²SCAN", "starting_structure": "a calculated one from the Open Quantum Materials Database"}, "ground_state": {"method": "r²SCAN", "program": "our DFT code", "energy_above_hull_meV_per_atom": 147, "magnetic_order": "antiferromagnetic"}, "notes_on_the_results": {"notes": ["Part of Ta 5d lies far down, among the s bands, which pull its lower mark down to −10.6 eV, so that isn't given as a value.", "Within 1.5 eV of the Fermi level the density of states, per eV and atom and averaged over about 0.1 eV, is highest (0.87) at +1.10 eV. Within 1.5 eV of the Fermi level it is lowest (0.15) at −1.45 eV."]}, "run_times": {"this_property": ["Our DFT code, r²SCAN single point with density of states (24 atoms, 256 k-points, 1,176-point k-mesh for the density of states, spin-polarised): 11 min on 16 vCPUs (Intel Xeon)."]}}